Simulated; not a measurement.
{"formula": "NaHg6F12", "space_group": "R-3", "property": "Bader charges", "method": {"name": "r²SCAN, with Bader's analysis of the density", "program": "our DFT code", "known_error": "In our tests on over 100 crystals, our DFT code's and VASP's mean charges of an element differed by 0.01 e in the median, and by about 0.3 e at most, in perchlorates, where our DFT code's match a calculation with all the electrons."}, "notes": ["A Bader charge is not an oxidation state: in a salt it's usually smaller, and in an alloy it also counts how the atoms share the space.", "Our own script averages the atoms' charges, and gives any maximum of the density on a bond between two like atoms of a non-metal or metalloid to those atoms.", "Electrons between the atoms, as in an electride, count as an atom's unless the density has a maximum there.", "The values leave out spin–orbit coupling."], "structure": {"cell": {"a": 10.383, "c": 9.446}, "sites": [["Na", "3a", 0, 0, 0], ["Hg", "18f", 0.0531, 0.2632, 0.6534], ["F", "18f", 0.0384, 0.2186, 0.3962], ["F", "18f", 0.04, 0.213, 0.8918]], "relaxed_in": "r²SCAN", "starting_structure": "a calculated one from the Alexandria database"}, "values": {"mean_charges_e": {"Na": 0.9, "Hg": 1.26, "F": -0.7}, "mean_basin_volumes_Å3": {"Na": 8.2, "Hg": 19.2, "F": 14.2}}, "ground_state": {"method": "r²SCAN", "program": "our DFT code", "energy_above_hull_meV_per_atom": 37, "magnetic_order": "none"}, "notes_on_the_results": {"notes": ["The remaining notes are on the crystal's structure and ground state.", "The ground state's Fermi level lies about 1.5 eV above a gap of about 1.5 eV, with 1 electron between them for every 19 atoms."]}, "run_times": {"this_property": ["Our DFT code, r²SCAN single point with Bader charges (19 atoms, 325 k-points): 16 s on 16 vCPUs (Intel Xeon)."]}}